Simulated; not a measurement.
{"formula": "Ac2AuP2O", "space_group": "C2/m", "property": "Mössbauer parameters", "of": {"nucleus": "197Au"}, "method": {"name": "r²SCAN", "program": "dft", "known_error": "Those of linear gold(I) were 11 to 38% too small, and those of square-planar gold(III) up to 1.9 mm/s off, most of all where the measured one is near zero."}, "notes": ["Spin–orbit coupling is left out, which can move the gradients at and beside Au. In our tests it moved some heavy elements' by next to nothing, and Bi's in Bi₂Se₃ by over half.", "The line was fitted to shifts from −1.47 to +2.45 mm/s, so one outside that range may be further off.", "The remaining notes are on the crystal's structure and ground state.", "The ground state's two gaps alone don't show whether spin–orbit coupling has inverted the bands."], "caution": "The crystal's structure or ground state is in some doubt; see the notes after the results.", "values": {"sites": {"Au": {"isomer_shift_mm_per_s": null, "quadrupole_splitting_mm_per_s": 6.06, "Vzz_1e21_V_per_m2": 55.3, "asymmetry": 0.45, "Vzz_axis": "at 88° to its shortest bond (to P)"}}}, "structure": {"cell": {"a": 15.914, "b": 4.369, "c": 10.399, "beta": 129.97}, "sites": [["Ac", "4i", 0.1296, 0, 0.4501], ["Ac", "4i", 0.1732, 0, 0.1121], ["Au", "4i", 0.4118, 0, 0.2035], ["P", "4i", 0.1434, 0, 0.7674], ["P", "4i", 0.4577, 0, 0.8627], ["O", "4i", 0.2752, 0, 0.4218]], "relaxed_in": "r²SCAN", "starting_structure": "a guess, made by putting other elements into another crystal's structure, and relaxing or resizing it with learned potentials"}, "ground_state": {"method": "r²SCAN", "program": "dft", "energy_above_hull_meV_per_atom": 0, "magnetic_order": "none"}, "notes_on_the_results": {"notes": ["The parameters are for atoms at rest. Velocities are for the γ ray of 77.3 keV. The splitting has the sign of eQVzz, for the ground level's tabulated quadrupole moment Q of +547 mb (Stone, IAEA, INDC(NDS)-0833, 2021).", "At Au the isomer shift comes out as +3.14 mm/s.", "By Löwdin's projections in the DFT code, Au's d orbitals hold 9.57 electrons, and dxy + dx²−y² − (dxz + dyz)/2 − dz² is −0.05, with z along the axis of Vzz. These counts move charge from anions to cations, so they compare only between sites with like neighbours, and to about 0.03 electron. A positive imbalance makes Vzz more positive, but uneven p orbitals, which aren't counted, often outweigh it.", "The isomer shift is against a source in Pt, from the density at the nucleus by a straight line that is fitted to the measured shifts of 12 sites. It misses those by nearly a fifth of their range, so the shift isn't given as a value.", "The remaining notes are on the crystal's structure and ground state.", "In r²SCAN, a gap as narrow as this crystal's is often half the real one, or less."]}, "run_times": {"this_property": ["r²SCAN single point with electric field gradients (12 atoms, 135 k-points): 20 s on 4 vCPUs (Intel Xeon).", "r²SCAN single point (12 atoms, 135 k-points): 50 s on 4 vCPUs (Intel Xeon).", "Together these used 4.7 vCPU-minutes."]}}